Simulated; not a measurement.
{"formula": "LuB2", "space_group": "P6/mmm", "property": "formation and cohesive energy", "units": {"formation energy": "eV per atom", "cohesive energy": "eV per atom"}, "notes": ["The measured volume is a single paper's, mostly at room temperature, and other papers' can differ from it by 1 or 2%.", "These energies are for 0 K, without zero-point motion, and without spin–orbit coupling unless their method names it.", "The starting structure is a measured one from the Crystallography Open Database, with 3 atoms in the primitive cell.", "A method without structure_from relaxed the crystal itself. Its time sums all of its runs on this crystal, with any search of magnetic orders. A method with structure_from starts from that ground state, whose runs its time leaves out, and so does one with relaxed_again_from, which then relaxes the crystal by its own method. Runs on elements and free atoms, which many crystals share, are mostly left out too. Machines differ, so like runs' times can differ severalfold. K-points are counted before symmetry."], "calculated": {"learned potentials": [{"method": "MACE-MPA-0 (a learned potential that was trained on PBE), at its own relaxed structure and not DFT's", "program": "UPET 0.3.1; MACE 0.3.16; ASE 3.30", "values": {"formation energy": -0.71}, "vCPU_hours": 0.26, "longest_run": "The learned potentials MACE-MPA-0, PET-MAD, PET-OMat and PET-OMATPES, relaxation in each (28 atoms): 52 s on 4 vCPUs (AMD EPYC)", "time_is_shared_with": ["PET-MAD", "PET-OMATPES", "PET-OMat"]}, {"method": "PET-MAD (a learned potential that was trained on r²SCAN), at its own relaxed structure and not DFT's", "program": "UPET 0.3.1; MACE 0.3.16; ASE 3.30", "values": {"formation energy": -0.794}, "vCPU_hours": 0.26, "longest_run": "The learned potentials MACE-MPA-0, PET-MAD, PET-OMat and PET-OMATPES, relaxation in each (28 atoms): 52 s on 4 vCPUs (AMD EPYC)", "time_is_shared_with": ["PET-OMATPES", "PET-OMat", "MACE-MPA-0"]}, {"method": "PET-OMat (a learned potential that was trained on PBE), at its own relaxed structure and not DFT's", "program": "UPET 0.3.1; MACE 0.3.16; ASE 3.30", "values": {"formation energy": -0.682}, "vCPU_hours": 0.26, "longest_run": "The learned potentials MACE-MPA-0, PET-MAD, PET-OMat and PET-OMATPES, relaxation in each (28 atoms): 52 s on 4 vCPUs (AMD EPYC)", "time_is_shared_with": ["PET-MAD", "PET-OMATPES", "MACE-MPA-0"]}, {"method": "PET-OMATPES (a learned potential that was trained on r²SCAN), at its own relaxed structure and not DFT's", "program": "UPET 0.3.1; MACE 0.3.16; ASE 3.30", "values": {"formation energy": -0.774}, "vCPU_hours": 0.26, "longest_run": "The learned potentials MACE-MPA-0, PET-MAD, PET-OMat and PET-OMATPES, relaxation in each (28 atoms): 52 s on 4 vCPUs (AMD EPYC)", "time_is_shared_with": ["PET-MAD", "PET-OMat", "MACE-MPA-0"]}], "the local density approximation": [{"method": "LDA", "program": "our DFT code", "notes": ["Its PAW files were made for PBE, and in tests two programs' LDA formation energies typically differed by 0.01 eV per atom, and by 0.02 in oxides."], "values": {"formation energy": -0.773}, "volume_above_measured_percent": -6.0, "vCPU_hours": 0.034, "longest_run": "Our DFT code, LDA relaxation (3 atoms, 7,938 k-points, 5 steps): 8 s on 4 vCPUs (AMD EPYC)"}], "GGAs": [{"method": "AM05", "program": "VASP 6.6.1", "values": {"formation energy": -0.735}, "volume_above_measured_percent": -3.3}, {"method": "BLYP", "program": "our DFT code", "values": {"formation energy": -0.618}, "volume_above_measured_percent": 2.2, "vCPU_hours": 0.067, "longest_run": "Our DFT code, BLYP relaxation (3 atoms, 7,200 k-points, 5 steps): 29 s on 4 vCPUs (Intel Xeon)"}, {"method": "PBE", "program": "VASP 6.6.1", "values": {"formation energy": -0.675}, "volume_above_measured_percent": -0.4}, {"method": "PBE", "program": "our DFT code", "values": {"formation energy": -0.686}, "volume_above_measured_percent": -0.8, "vCPU_hours": 0.033, "longest_run": "Our DFT code, PBE relaxation (3 atoms, 7,938 k-points, 5 steps): 8 s on 4 vCPUs (AMD EPYC)"}, {"method": "PBEsol", "program": "our DFT code", "values": {"formation energy": -0.754}, "volume_above_measured_percent": -3.5, "vCPU_hours": 0.042, "longest_run": "Our DFT code, PBEsol single point (3 atoms, 1,210 k-points, spin-polarised, light settings): 10 s on 4 vCPUs (Intel Xeon)"}, {"method": "PBEsol", "program": "VASP 6.6.1", "values": {"formation energy": -0.742}, "volume_above_measured_percent": -3.1}, {"method": "revPBE", "program": "our DFT code", "values": {"formation energy": -0.665}, "volume_above_measured_percent": 0.8, "vCPU_hours": 0.073, "longest_run": "Our DFT code, revPBE relaxation (3 atoms, 7,200 k-points, 5 steps): 24 s on 4 vCPUs (Intel Xeon)"}, {"method": "RPBE", "program": "our DFT code", "values": {"formation energy": -0.655}, "volume_above_measured_percent": 1.3, "vCPU_hours": 0.036, "longest_run": "Our DFT code, RPBE relaxation (3 atoms, 7,200 k-points, 5 steps): 9 s on 4 vCPUs (AMD EPYC)"}], "GGAs with dispersion forces": [{"method": "BEEF-vdW", "program": "VASP 6.6.1", "values": {"formation energy": -0.668}, "volume_above_measured_percent": -0.4}, {"method": "optB86b-vdW", "program": "VASP 6.6.1", "values": {"formation energy": -0.749}, "volume_above_measured_percent": -1.6}, {"method": "optB88-vdW", "program": "VASP 6.6.1", "values": {"formation energy": -0.72}, "volume_above_measured_percent": -0.7}, {"method": "PBE+D3", "program": "our DFT code", "values": {"formation energy": -0.756}, "volume_above_measured_percent": -3.5, "vCPU_hours": 0.037, "longest_run": "Our DFT code, PBE+D3 relaxation (3 atoms, 7,938 k-points, 5 steps): 9 s on 4 vCPUs (AMD EPYC)"}, {"method": "rev-vdW-DF2", "program": "VASP 6.6.1", "values": {"formation energy": -0.727}, "volume_above_measured_percent": -1.7}, {"method": "revPBE+D3", "program": "our DFT code", "values": {"formation energy": -0.793}, "volume_above_measured_percent": -4.3, "vCPU_hours": 0.043, "longest_run": "Our DFT code, revPBE+D3 single point with band energies (3 atoms, 1,584 k-points, bands at 492 k-points): 12 s on 4 vCPUs (Intel Xeon)"}, {"method": "rVV10", "program": "VASP 6.6.1", "values": {"formation energy": -0.631}, "volume_above_measured_percent": 0.1}, {"method": "vdW-DF-cx", "program": "VASP 6.6.1", "values": {"formation energy": -0.775}, "volume_above_measured_percent": -2.2}, {"method": "vdW-DF2", "program": "VASP 6.6.1", "values": {"formation energy": -0.548}, "volume_above_measured_percent": 3.3}, {"method": "vdW-DF3-opt2", "program": "VASP 6.6.1", "values": {"formation energy": -0.729}, "volume_above_measured_percent": -2.1}, {"method": "BEEF-vdW, with its ensemble's spread", "program": "VASP 6.6.1", "relaxed_again_from": "r²SCAN", "uncertainty_of_the_calculation": {"formation energy": 0.08}, "values": {"formation energy": -0.668}}], "meta-GGAs": [{"method": "LAK", "program": "VASP 6.6.1", "values": {"formation energy": -0.695}, "volume_above_measured_percent": 0.8, "notes_on_the_results": {"notes": ["Its formation energy is from hcp Lu (space group P6_3/mmc, ferromagnetic in LAK, unlike the real metal) and α-rhombohedral B (space group R-3m)."]}}, {"method": "MS2", "program": "VASP 6.6.1", "values": {"formation energy": -0.701}, "volume_above_measured_percent": -2.4}, {"method": "r²SCAN", "program": "our DFT code", "values": {"formation energy": -0.769, "cohesive energy": 6.34}, "volume_above_measured_percent": -1.3, "vCPU_hours": 0.049, "longest_run": "Our DFT code, r²SCAN relaxation (3 atoms, 7,938 k-points, 4 steps): 11 s on 4 vCPUs (Intel Xeon 6975P-C)", "notes_on_the_results": {"notes": ["Its formation energy is from hcp Lu (space group P6_3/mmc, ferromagnetic in r²SCAN, unlike the real metal; the moments lower it by about 25 meV per atom) and α-rhombohedral B (space group R-3m)."]}}, {"method": "r²SCAN", "program": "VASP 6.6.1", "values": {"formation energy": -0.753, "cohesive energy": 6.3}, "volume_above_measured_percent": -0.6, "notes_on_the_results": {"notes": ["Its formation energy is from hcp Lu (space group P6_3/mmc, ferromagnetic in r²SCAN, unlike the real metal; the moments lower it by about 25 meV per atom) and α-rhombohedral B (space group R-3m)."]}}, {"method": "r²SCAN", "program": "ABINIT 10.8.3", "values": {"formation energy": -0.75}, "volume_above_measured_percent": -0.7}, {"method": "r²SCAN+D3", "program": "our DFT code", "values": {"formation energy": -0.802}, "volume_above_measured_percent": -2.5, "vCPU_hours": 0.076, "longest_run": "Our DFT code, r²SCAN+D3 single point with band energies (3 atoms, 1,584 k-points, bands at 448 k-points): 10 s on 4 vCPUs (AMD EPYC)", "notes_on_the_results": {"notes": ["Its formation energy is from hcp Lu (space group P6_3/mmc, ferromagnetic in r²SCAN+D3, unlike the real metal; the moments lower it by about 25 meV per atom) and α-rhombohedral B (space group R-3m)."]}}, {"method": "r²SCAN+D4", "program": "our DFT code", "values": {"formation energy": -0.803}, "volume_above_measured_percent": -2.2, "vCPU_hours": 0.071, "longest_run": "Our DFT code, r²SCAN+D4 single point with band energies (3 atoms, 1,584 k-points, bands at 448 k-points): 14 s on 4 vCPUs (Intel Xeon)", "notes_on_the_results": {"notes": ["Its formation energy is from hcp Lu (space group P6_3/mmc, ferromagnetic in r²SCAN+D4, unlike the real metal; the moments lower it by about 25 meV per atom) and α-rhombohedral B (space group R-3m)."]}}, {"method": "r²SCAN+rVV10", "program": "our DFT code", "values": {"formation energy": -0.799, "cohesive energy": 6.53}, "volume_above_measured_percent": -1.9, "vCPU_hours": 0.083, "longest_run": "Our DFT code, r²SCAN+rVV10 single point with band energies (3 atoms, 1,584 k-points, bands at 448 k-points): 13 s on 4 vCPUs (Intel Xeon)", "notes_on_the_results": {"notes": ["Its formation energy is from hcp Lu (space group P6_3/mmc, ferromagnetic in r²SCAN+rVV10, unlike the real metal; the moments lower it by about 25 meV per atom) and α-rhombohedral B (space group R-3m)."]}}, {"method": "SCAN", "program": "VASP 6.6.1", "values": {"formation energy": -0.733}, "volume_above_measured_percent": -1.9, "notes_on_the_results": {"notes": ["Its formation energy is from hcp Lu (space group P6_3/mmc, ferromagnetic in SCAN, unlike the real metal) and α-rhombohedral B (space group R-3m)."]}}], "hybrid functionals": [{"method": "B3LYP", "program": "our DFT code", "values": {"formation energy": -0.651}, "volume_above_measured_percent": 1.5, "vCPU_hours": 0.8, "longest_run": "Our DFT code, B3LYP relaxation (3 atoms, 900 k-points, 6 steps): 2.8 min on 16 vCPUs (Intel Xeon)", "notes_on_the_results": {"notes": ["Its formation energy is from hcp Lu (space group P6_3/mmc, ferromagnetic in the lowest state that our search found in B3LYP, unlike the real metal) and α-rhombohedral B (space group R-3m)."]}}, {"method": "HSE06", "program": "our DFT code", "values": {"formation energy": -0.7}, "volume_above_measured_percent": -0.4, "vCPU_hours": 0.55, "longest_run": "Our DFT code, HSE06 relaxation (3 atoms, 900 k-points, 5 steps): 1.9 min on 16 vCPUs (AMD EPYC)", "notes_on_the_results": {"notes": ["Its formation energy is from hcp Lu (space group P6_3/mmc, ferromagnetic in the lowest state that our search found in HSE06, unlike the real metal; the moments lower it by about 45 meV per atom) and α-rhombohedral B (space group R-3m)."]}}, {"method": "HSE06", "program": "VASP 6.6.1", "values": {"formation energy": -0.681}, "volume_above_measured_percent": -0.1, "notes_on_the_results": {"notes": ["Its formation energy is from hcp Lu (space group P6_3/mmc, ferromagnetic in the lowest state that our search found in HSE06, unlike the real metal; the moments lower it by about 45 meV per atom) and α-rhombohedral B (space group R-3m)."]}}, {"method": "HSE06+D3", "program": "our DFT code", "values": {"formation energy": -0.808}, "volume_above_measured_percent": -3.7, "vCPU_hours": 0.48, "longest_run": "Our DFT code, HSE06+D3 relaxation (3 atoms, 900 k-points, 5 steps): 90 s on 16 vCPUs (AMD EPYC)", "notes_on_the_results": {"notes": ["Its formation energy is from hcp Lu (space group P6_3/mmc, ferromagnetic in the lowest state that our search found in HSE06+D3, unlike the real metal; the moments lower it by about 45 meV per atom) and α-rhombohedral B (space group R-3m)."]}}, {"method": "HSEsol", "program": "our DFT code", "values": {"formation energy": -0.75}, "volume_above_measured_percent": -2.3, "vCPU_hours": 0.36, "longest_run": "Our DFT code, HSEsol relaxation (3 atoms, 900 k-points, 5 steps): 67 s on 16 vCPUs (AMD EPYC)", "notes_on_the_results": {"notes": ["Its formation energy is from hcp Lu (space group P6_3/mmc, ferromagnetic in the lowest state that our search found in HSEsol, unlike the real metal) and α-rhombohedral B (space group R-3m)."]}}, {"method": "PBE0", "program": "our DFT code", "values": {"formation energy": -0.696}, "volume_above_measured_percent": -0.6, "vCPU_hours": 0.63, "longest_run": "Our DFT code, PBE0 relaxation (3 atoms, 900 k-points, 5 steps): 2.2 min on 16 vCPUs (AMD EPYC)", "notes_on_the_results": {"notes": ["Its formation energy is from hcp Lu (space group P6_3/mmc, ferromagnetic in the lowest state that our search found in PBE0, unlike the real metal) and α-rhombohedral B (space group R-3m)."]}}, {"method": "r²SCAN0", "program": "our DFT code", "values": {"formation energy": -0.738}, "volume_above_measured_percent": -0.6, "vCPU_hours": 0.59, "longest_run": "Our DFT code, r²SCAN0 relaxation (3 atoms, 900 k-points, 5 steps): 2.0 min on 16 vCPUs (Intel Xeon)", "notes_on_the_results": {"notes": ["Its formation energy is from hcp Lu (space group P6_3/mmc, ferromagnetic in the lowest state that our search found in r²SCAN0, unlike the real metal) and α-rhombohedral B (space group R-3m)."]}}, {"method": "r²SCANh", "program": "our DFT code", "values": {"formation energy": -0.756}, "volume_above_measured_percent": -1.0, "vCPU_hours": 0.92, "longest_run": "Our DFT code, r²SCANh relaxation (3 atoms, 900 k-points, 5 steps): 3.2 min on 16 vCPUs (Intel Xeon)", "notes_on_the_results": {"notes": ["Its formation energy is from hcp Lu (space group P6_3/mmc, ferromagnetic in the lowest state that our search found in r²SCANh, unlike the real metal) and α-rhombohedral B (space group R-3m)."]}}], "the RPA": [{"method": "RPA", "program": "VASP 6.6.1", "structure_from": "r²SCAN", "uncertainty_of_the_calculation": {"formation energy": 0.14, "cohesive energy": 0.17}, "notes": ["The RPA's orbitals, r²SCAN's and not PBEsol's, were chosen here partly because they matched measured energies and volumes slightly better, in tests that may have included this crystal."], "values": {"formation energy": -0.64, "cohesive energy": 5.73}}]}, "without_a_value": [{"methods": ["revTPSS in VASP"], "why": "Our set-up doesn't run it."}, {"methods": ["r²SCAN-L in VASP"], "why": "Our set-up doesn't run it."}, {"methods": ["OFR2 in VASP"], "why": "Our set-up doesn't run it."}, {"methods": ["AFQMC on cohesion, on r²SCAN in our DFT code"], "why": "Our set-up doesn't run it: This set-up of AFQMC has no energy for a free atom of Lu."}, {"methods": ["diffusion Monte Carlo on cohesion, on r²SCAN in our DFT code"], "why": "Our set-up doesn't run it: This tool has no energy for a free atom of Lu."}]}